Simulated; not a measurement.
{"formula": "Ca3Cr2Si3O12", "space_group": "Ia-3d", "property": "electronic permittivity and Born charges", "method": {"name": "HSE06 perturbation theory, with the ions held, on the structure from r²SCAN+U (U = 1 eV on Cr), in its magnetic order", "program": "dft", "known_error": "In our tests of HSE06 on 15 magnetic insulators, beside four in which it gave no value or didn't finish, the electronic permittivity was typically 6% from the measured one, and no crystal's mean error was much over 10%, except in two compounds of Eu, whose values were 20 and 51% too high."}, "notes": ["The indices and the reflectance, at normal incidence, hold well below the gap and above the vibrations, and the polarisability is by Clausius and Mossotti's relation.", "Tensors have x along a and y in the plane of a and b, and a Born tensor is that of the atom at its site's listed position, with a row for each direction of the field.", "The structure's stability wasn't tested in HSE06.", "The remaining notes are on the crystal's structure and ground state.", "In our tests on oxides, the gap in r²SCAN with a U missed measured ones by 0.5 eV on average, and was about as often too wide as too narrow.", "r²SCAN+U can choose the wrong magnetic order, or give one to a crystal that really has none."], "structure": {"cell": {"a": 12.008}, "sites": [["Ca", "24c", 0.125, 0, 0.25], ["Cr", "16a", 0, 0, 0], ["Si", "24d", 0.375, 0, 0.25], ["O", "96h", 0.0392, 0.0479, 0.6545]], "relaxed_in": "r²SCAN+U (U = 1 eV on Cr)", "starting_structure": "a measured one from the Crystallography Open Database"}, "values": {"electronic_permittivity": 3.38, "refractive_index": 1.84, "principal_refractive_indices": [1.839, 1.839, 1.839], "birefringence": 0.0, "reflectance_below_the_gap": 0.087, "electronic_polarisability_Å3_per_formula_unit": 22.9, "electronic_permittivity_tensor": [[3.38, 0, 0], [0, 3.38, 0], [0, 0, 3.38]], "born_charges_e": [{"site": "Ca", "mean": 2.4, "tensor": [[2.51, 0, 0], [0, 2.34, 0.13], [0, 0.13, 2.34]]}, {"site": "Cr", "mean": 3.28, "tensor": [[3.28, -0.36, -0.18], [-0.18, 3.28, -0.36], [-0.36, -0.18, 3.28]]}, {"site": "Si", "mean": 3.5, "tensor": [[3.75, 0, 0], [0, 3.37, -0.43], [0, 0.43, 3.37]]}, {"site": "O", "mean": -2.02, "tensor": [[-1.87, 0.07, -0.47], [0.09, -1.54, -0.02], [-0.61, 0.15, -2.65]]}]}, "measured": ["The measured refractive index is 1.865 (Huckenholz and Knittel, Contributions to Mineralogy and Petrology, 1975).", "An index that is measured with visible or near-infrared light lies above its long-wavelength limit, and the more so the nearer the light is to the gap.", "Measured: refractive index 1.87 (uvarovite, at 589 nm, natural gem).", "Measured: refractive index 1.868 (garnet, at 589 nm).", "Measured: refractive index 1.865 (at 589 nm)."], "ground_state": {"method": "r²SCAN+U", "program": "dft", "energy_above_hull_meV_per_atom": 0, "magnetic_order": "antiferromagnetic"}, "run_times": {"this_property": ["HSE06 single point (80 atoms, 2×2×2 k-mesh, spin-polarised): 1.8 min on 16 vCPUs (AMD EPYC).", "HSE06 DFPT permittivity and Born charges with their ground state (80 atoms, 2×2×2 k-mesh, spin-polarised): 26 min on 32 vCPUs (AMD EPYC).", "Together these used 14 vCPU-hours."]}}